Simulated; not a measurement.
{"formula": "ZnGa2S4", "space_group": "P-42m", "property": "phonon spectrum", "method": {"name": "harmonic phonons by finite displacements in r²SCAN", "program": "The DFT code for the forces and phonopy 4.13 for the interpolation, with our own scripts for the force constants and sums", "known_error": "In our tests of r²SCAN on insulators without moments, the highest optical frequency at Γ, without any longitudinal shift, was typically 1.3% from the measured one (91 crystals) and the entropy at 298 K 1.2% (62), with nine in ten within about 6 and 4%, but one soft polar mode was 30% too low."}, "notes": ["The force constants are from frozen waves at 7 distinct wavevectors, on a superlattice that is at least 14 Å across.", "The LO–TO splitting is from Born charges and ε∞ found by perturbation theory with r²SCAN.", "The optical frequencies at Γ are without the shift of the longitudinal modes.", "The sums over the modes are given whether or not the crystal survives to each temperature, and leave out anharmonicity and thermal expansion.", "An instability between the calculated wavevectors could be missed, as could a weak one to a uniform strain.", "The Debye temperature is that of a Debye spectrum with the same mean frequency, and can lie far from the usual one, which rests on the sound waves.", "The dispersion's lines are in the reciprocal axes of the conventional cell, and run from Γ up to the wave that doubles the primitive cell. A point with * is interpolated, which is least sure for the lowest branches, and can make a real mode imaginary. At ζ = 0 the longitudinal modes have their shift for that direction.", "The remaining notes are on the crystal's structure and ground state.", "A real form can lie above another if it is made at high pressure or temperature. DFT can also misrank two forms, as r²SCAN puts rutile above anatase, and hcp Co above bcc.", "The gap in r²SCAN is typically 20 to 30% too narrow, by our tests."], "caution": "The crystal's structure or ground state is in some doubt; see the notes after the results.", "structure": {"cell": {"a": 5.191, "c": 5.387}, "sites": [["Zn", "1a", 0, 0, 0], ["Ga", "2f", 0.5, 0, 0.5], ["S", "4n", 0.2621, 0.2621, 0.2453]], "relaxed_in": "r²SCAN", "starting_structure": "a calculated one from the Materials Project"}, "values": {"has_imaginary_modes": false, "highest_frequency_cm-1": 398, "optical_frequencies_at_gamma_cm-1": [99, 99, 107, 128, 150, 150, 264, 272, 273, 273, 314, 314, 337, 337, 344, 347, 348, 354], "highest_longitudinal_frequency_at_gamma_cm-1": 392, "frequencies_at_zone_boundary_cm-1": {"A": [58, 63, 63, 85, 89, 108, 108, 122, 210, 258, 258, 279, 287, 311, 314, 328, 331, 331, 358, 363, 363], "M": [63, 91, 91, 95, 114, 114, 123, 139, 180, 247, 247, 260, 294, 320, 323, 327, 327, 337, 347, 378, 378], "R": [65, 92, 98, 107, 113, 121, 125, 150, 168, 251, 259, 261, 262, 313, 321, 337, 343, 344, 356, 360, 374], "Z": [70, 70, 98, 98, 103, 119, 142, 151, 151, 251, 261, 263, 263, 326, 326, 328, 328, 339, 349, 364, 398], "X": [76, 80, 104, 107, 111, 119, 131, 148, 157, 246, 260, 261, 272, 323, 325, 327, 338, 344, 348, 372, 382]}, "dispersion_cm-1": {"(ζ, 0, 0)": {"ζ = 0": [0, 0, 0, 99, 99, 107, 128, 150, 158, 264, 272, 273, 277, 314, 330, 337, 344, 347, 348, 354, 382], "ζ = 1/8*": [22, 29, 39, 101, 101, 108, 128, 150, 159, 262, 271, 273, 274, 315, 328, 337, 344, 345, 348, 359, 381], "ζ = 1/4*": [45, 54, 75, 104, 106, 109, 128, 150, 160, 255, 267, 269, 273, 317, 325, 338, 339, 344, 349, 366, 381], "ζ = 3/8*": [65, 74, 102, 104, 109, 113, 129, 149, 159, 249, 262, 264, 272, 320, 325, 332, 338, 344, 348, 371, 381], "ζ = 1/2": [76, 80, 104, 107, 111, 119, 131, 148, 157, 246, 260, 261, 272, 323, 325, 327, 338, 344, 348, 372, 382]}, "(ζ, ζ, 0)": {"ζ = 0": [0, 0, 0, 99, 99, 107, 128, 150, 158, 264, 272, 273, 277, 314, 330, 337, 344, 347, 348, 354, 382], "ζ = 1/8*": [19, 38, 62, 98, 107, 108, 128, 147, 162, 260, 266, 271, 278, 314, 331, 332, 343, 343, 349, 363, 381], "ζ = 1/4*": [42, 74, 95, 98, 109, 119, 130, 136, 170, 253, 253, 266, 283, 316, 328, 333, 337, 341, 348, 370, 379], "ζ = 3/8*": [63, 89, 98, 102, 110, 113, 125, 136, 177, 247, 249, 261, 290, 321, 324, 332, 332, 336, 347, 375, 378], "ζ = 1/2": [63, 91, 91, 95, 114, 114, 123, 139, 180, 247, 247, 260, 294, 320, 323, 327, 327, 337, 347, 378, 378]}, "(0, 0, ζ)": {"ζ = 0": [0, 0, 0, 99, 99, 107, 139, 150, 150, 264, 273, 273, 276, 314, 314, 337, 337, 344, 348, 354, 392], "ζ = 1/8*": [24, 24, 36, 100, 100, 109, 140, 150, 150, 262, 272, 272, 274, 315, 315, 336, 336, 342, 348, 356, 393], "ζ = 1/4*": [46, 46, 69, 101, 101, 114, 142, 150, 150, 258, 268, 268, 269, 319, 319, 334, 334, 341, 348, 360, 395], "ζ = 3/8*": [63, 63, 93, 100, 100, 118, 142, 151, 151, 253, 263, 265, 265, 323, 323, 331, 331, 339, 349, 363, 397], "ζ = 1/2": [70, 70, 98, 98, 103, 119, 142, 151, 151, 251, 261, 263, 263, 326, 326, 328, 328, 339, 349, 364, 398]}}, "density_of_states": {"bin_width_cm-1": 20, "percent_of_modes": [0, 1, 2, 6, 7, 13, 7, 3, 3, 1, 0, 0, 8, 10, 1, 5, 15, 9, 8, 1]}, "mean_frequency_cm-1": 228, "mean_frequency_by_element_cm-1": {"Zn": 150, "Ga": 183, "S": 270}, "debye_temperature_of_the_mean_frequency_K": 437, "widest_gap_cm-1": 36, "branch_groups": [{"branches": 9, "range_cm-1": [0, 210], "kinetic_energy_percent": {"Ga": 45, "S": 31, "Zn": 25}}, {"branches": 4, "range_cm-1": [246, 294], "kinetic_energy_percent": {"S": 71, "Zn": 15, "Ga": 13}}, {"branches": 8, "range_cm-1": [311, 398], "kinetic_energy_percent": {"S": 80, "Ga": 18}}], "zero_point_energy_meV_per_atom": 42.4, "vibrational_free_energy_meV_per_atom": {"50 K": 42, "100 K": 39, "200 K": 24, "298 K": 0, "600 K": -115, "1000 K": -327}, "vibrational_entropy_J_per_K_mol_atoms": {"50 K": 2.6, "100 K": 8.4, "200 K": 19.5, "298 K": 27.9, "600 K": 44.2, "1000 K": 56.7}, "isochoric_heat_capacity_J_per_K_mol_atoms": {"50 K": 5.3, "100 K": 12.0, "200 K": 19.5, "298 K": 22.2, "600 K": 24.2, "1000 K": 24.7}, "isochoric_specific_heat_at_298_K_J_per_g_K": 0.466, "mean_on_site_force_constant_N_per_m": {"Zn": 112, "Ga": 183, "S": 155}, "rms_displacement_along_one_axis_at_298_K_Å": {"Zn": 0.105, "Ga": 0.095, "S": 0.096}, "rms_displacement_along_one_axis_at_0_K_Å": {"Zn": 0.047, "Ga": 0.043, "S": 0.051}, "rms_displacement_by_axis_at_298_K_Å": {"Zn": {"c": 0.098, "perpendicular to c": 0.108}, "Ga": {"c": 0.099, "perpendicular to c": 0.093}, "S": {"c": 0.095, "perpendicular to c": 0.096}}}, "measured": ["Measured on ZnGa2S4 (phase not stated): heat capacity 164.6 J/(mol K) (300 K, smoothed values).", "Measured on ZnGa2S4 (phase not stated): heat capacity 164.6 J/(mol K), or 23.51 J/(K·mol of atoms) (300 K, smoothed values)."], "ground_state": {"method": "r²SCAN", "program": "dft", "energy_above_hull_meV_per_atom": 9, "magnetic_order": "none"}, "notes_on_the_results": {"notes": ["The zone's boundary is listed only where a wave doubles the cell. The softest mode there has 68% of its kinetic energy on Ga and 32% on S, and moves the atoms mostly perpendicular to c. Ga moves furthest.", "The remaining notes are on the crystal's structure and ground state.", "The crystal lies 9 meV per atom above another structure of this formula, one from the Materials Project in space group I-4."]}, "run_times": {"this_property": ["r²SCAN single point, 32 runs: from 12 s (7 atoms, 128 k-points) to 30 s (14 atoms, 64 k-points) on 4 vCPUs (AMD EPYC), summing to 12 min.", "r²SCAN single point, 12 runs (28 atoms, 32 k-points): 15 to 31 s each on 16 vCPUs (AMD EPYC), summing to 3.9 min.", "r²SCAN DFPT permittivity and Born charges with their ground state (7 atoms, 96 k-points, further k-points of its own for the field's response): 44 s on 4 vCPUs (AMD EPYC).", "phonopy, phonon spectrum and thermal properties from given force constants (7 atoms): 2 s on 4 vCPUs (AMD EPYC).", "phonopy, phonon density of states from given force constants (7 atoms): 2 s on 4 vCPUs (AMD EPYC).", "phonopy, phonon dispersion from given force constants (7 atoms): 2 s on 4 vCPUs (AMD EPYC).", "Together these used 1.9 vCPU-hours."]}}